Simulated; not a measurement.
{"formula": "PdS2", "space_group": "Pa-3", "property": "orbital make-up of the electronic states", "method": {"name": "r²SCAN, with Löwdin's projections of the states", "program": "our DFT code", "known_error": "In our tests on 61 crystals, our DFT code and VASP agreed within 0.05 eV on a centre and 1 point on a share nine times in ten, but another choice of orbitals often changes a share by 10 to 60% of itself, and typically moves a centre by 0.1 eV, or by 0.3 for an early metal's d and 0.7 for a metal's p."}, "notes": ["Our DFT code projects the states on free atoms' orbitals, made orthogonal by Löwdin's method, and our own script averages over energy, so counts and shares are approximate.", "A shell's centre is the mean energy of the middle 80% of its filled states, over all its element's atoms, and its marks are the means around their 10% and 90% points. Its count includes its share of the bonds, so a formally empty shell has one too.", "Energies are from the Fermi level, and states are counted down to −12 eV, or −17 for S 3p. A shell may have gaps between its marks, so its centre is a mean and needn't be a level. Weight in a distant band can pull a mark far out, and the centre too.", "Densities of states are of both spins, and are converged to about 5%, except beside narrow peaks and in dips. Those at the Fermi level are averaged over about 0.1 eV, so beside a steep edge they take in its tail.", "The rest of the states lies in shells that aren't named, such as most elements' outer s, or in no orbital, as between the atoms. Most metals' empty p shells aren't projected on, so their neighbours' counts and shares take in part of that weight."], "caution": "The crystal's structure or ground state is in some doubt; see the notes after the results.", "structure": {"cell": {"a": 5.927}, "sites": [["Pd", "4a", 0, 0, 0], ["S", "8c", 0.4014, 0.4014, 0.4014]], "relaxed_in": "r²SCAN", "starting_structure": "a calculated one from the Open Quantum Materials Database"}, "values": {"filled_shells": {"Pd 4d": {"electrons_per_atom": 9.0, "centre_eV": -3.29, "lower_mark_eV": -5.8, "upper_mark_eV": -1.3}, "S 3p": {"electrons_per_atom": 4.2, "centre_eV": -5.1, "lower_mark_eV": -8.1, "upper_mark_eV": -1.6}}, "states_at_the_fermi_level_per_eV_per_atom": 0.61, "mean_states_per_eV_per_atom_in_ranges_from_the_fermi_level": {"−1.5 to 0 eV": 0.44, "−0.3 to 0 eV": 0.53, "0 to 0.3 eV": 0.57, "0 to 1.5 eV": 0.43}, "shares_at_the_fermi_level_percent": {"S 3p": 50, "Pd 4d": 42, "the rest": 7}, "states_at_the_fermi_level_per_eV_per_atom_of_its_element": {"Pd 4d": 0.78, "S 3p": 0.46}}, "ground_state": {"method": "r²SCAN", "program": "our DFT code", "energy_above_hull_meV_per_atom": 75, "magnetic_order": "none"}, "notes_on_the_results": {"notes": ["Within 1.5 eV of the Fermi level the density of states, per eV and atom and averaged over about 0.1 eV, is highest (0.76) at −0.65 eV. It stays above half of that from −1.08 to +0.97 eV. Unaveraged, it is under 0.002, as in a gap or a very light band, from about −1.79 to −1.24 eV.", "The remaining notes are on the crystal's structure and ground state.", "The crystal lies 75 meV per atom above another structure of this formula, a measured one (COD 2310589) in space group Pbca."]}, "run_times": {"this_property": ["Our DFT code, r²SCAN single point with density of states (12 atoms, 6×6×6 k-mesh, 11×11×11 k-mesh for the density of states): 14 s on 16 vCPUs (Intel Xeon)."]}}